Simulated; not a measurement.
{"formula": "Tl2PbNi2O6", "space_group": "C2/m", "property": "magnetic ground state among collinear orders", "method": {"name": "r²SCAN+U (U = 2.4 eV on Ni)", "program": "dft", "known_error": "On oxides and halides with a U in our tests, it told rightly whether a magnet has a net moment or is an antiferromagnet in 158 of 184, missed measured ordered moments by 0.3 μB on average, and gave an order to 10 of 11 that really have none. Its competing phases and elements may have used any of our builds. Put on one zero, their energies agreed within 0.13 meV per atom in nine of ten, but about one magnetic run in fifty ended in another state."}, "notes": ["The moments are spins alone, and a site's is that within a sphere whose radius is about 0.4 of its atom's shortest bond.", "A label such as O1 counts that element's sites, in the structure's order.", "The values with spin–orbit coupling rest on a further run, with no atom moved and the spins started along c. All the others leave it out.", "Moments that are too large can reverse the polarisation's sign, as they do in iron."], "caution": "Some of these results are doubtful; see the notes after them.", "values": {"magnetic_order": "ferromagnetic", "kind_of_order_is_decided_in_this_method": false, "net_moment_μB_per_formula_unit": 2.73, "magnetisation_T": 0.21, "site_moments_μB": {"Tl": -0.08, "Ni": 1.62, "O1": -0.11}, "spin_polarisation_at_fermi_level_percent": -5, "with_spin_orbit": {"sizes_of_spin_moments_μB": {"Ni": 1.62}, "net_spin_moment_μB_per_formula_unit": 2.72}, "without_it_on_the_same_k_points": {"sizes_of_spin_moments_μB": {"Ni": 1.62}, "net_spin_moment_μB_per_formula_unit": 2.73}, "list_of_orders": [{"order": "parallel spins", "energy_meV_per_magnetic_atom": 0}, {"order": "spins opposed in all of the Ni–Ni pairs at 3.14 Å, half at 3.18 Å and half at 6.04 Å", "energy_meV_per_magnetic_atom": 1.2}, {"order": "spins opposed in none of the Ni–Ni pairs at 3.14 Å, all at 3.18 Å and all at 6.04 Å", "energy_meV_per_magnetic_atom": 1.7}, {"order": "spins opposed in all of the Ni–Ni pairs at 3.14 Å, all at 3.18 Å and none at 6.04 Å", "energy_meV_per_magnetic_atom": 21}]}, "structure": {"cell": {"a": 5.487, "b": 9.495, "c": 6.113, "beta": 109.13}, "sites": [["Tl", "4g", 0, 0.171, 0], ["Pb", "2c", 0, 0, 0.5], ["Ni", "4h", 0, 0.3349, 0.5], ["O", "4i", 0.2768, 0, 0.3111], ["O", "8j", 0.2356, 0.1775, 0.6919]], "relaxed_in": "r²SCAN+U (U = 2.4 eV on Ni)", "starting_structure": "a calculated one from the Alexandria database"}, "ground_state": {"method": "r²SCAN+U", "program": "dft", "energy_above_hull_meV_per_atom": 210}, "notes_on_the_results": {"notes": ["By their coarse meshes of k-points, the list's energies can be several meV off.", "The polarisation is averaged over about 0.1 eV, and is negative since it favours the minority spin.", "The magnetic order is undecided, since the lowest states are too close to rank with confidence. One of them has opposed spins and no net moment, and the values are for another.", "This is the lowest state found from 14 collinear starts. The list's distances and energies, per Ni, are from rougher runs with fewer k-points, on the structure relaxed from parallel spins. With the two compared states relaxed and with the full k-points, the best other state lies 0.4 meV per Ni higher. The list leaves out further states, from +23 up.", "The electrons with a U may settle in several states, and this is the lowest that a search found in this cell.", "The crystal comes out as a metal with its U, which suits insulators: a U favours moments, and an order of charges or orbitals that would open a gap can be missed."]}}